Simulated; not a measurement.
{"material": "amorphous Sm₀.₇Ba₀.₃O₁.₃₅ on GaN", "family": "amorphous insulators on GaN and silicon carbide", "design": {"channel": "GaN", "host": "Sm", "guest": "Ba", "share": 0.3, "nitrogen": 0}, "what": "one periodic stack of amorphous Sm₀.₇Ba₀.₃O₁.₃₅ and GaN(0001), with two interfaces", "formula": "Ba12Ga120Sm28H18N120O63", "method": "Quenched from the melt with the learned potential PET-MAD, and partly relaxed in r²SCAN (our DFT code) with the channel's inner planes held. The barriers use this stack's line-up, HSE06 edges for the channel, and dielectric-dependent PBE0 edges for the vibrating glass. The channel is two mirrored halves, whose backs are capped with hydrogen and face each other across a gap.", "check_against_measurements": {"summary": "Barriers for holes were compared with 18 photoemission values from three groups, mostly of simple oxides on GaN. A change of insulator within one group's values was 0.63 eV off, against 1.03 eV for predicting no change, but among the metal oxides alone it was hardly better than predicting no change. Barriers for electrons failed the same check (1.6 eV off, no better than no change), and oxynitrides, the interface's own dipole and the other properties are unchecked.", "properties": {"barrier for holes": {"bar": "missed, with an error in a change of 0.63 eV, where 0.5 was allowed and predicting no change gives 1.03", "least_change_taken_as_resolved": "0.65 eV"}}, "failed": {"barrier for electrons": "an error in a change of 1.63 eV, against a bar of 0.50 and 1.60 for predicting no change"}}, "known_limit": "Against 12 measured cases on GaN and SiC, ten of this method's conduction edges were within about 0.8 eV, as often high as low. MgO's was about 3 eV too low, and that of an oxide of Al and Ti 1.5 eV too high. So a change in the barrier for electrons between insulators was no better than predicting none. Where our DFT code holds a lanthanide's 4f shell in the core, it uses pslibrary's PAW files with an added f projector. That projector was set by agreement with VASP, so a repeat in VASP isn't wholly independent.", "caveats": ["The learned potential treated Sm as Y. DFT has Sm with its 4f shell in the core, so the edges leave out any 4f levels.", "By our own rule, a cell is partly crystallised if its cations' strongest Bragg peak is over half a perfect crystal's. Glassy ones have 0.15 to 0.4 of it, and some lie between.", "The hybrid's gaps of these glasses can miss those of real films by about 2 eV either way. Silica's is 9.9 eV against a measured 8.9 (Afanas'ev and Stesmans, 2000), and MgO's barriers on GaN are 2.3 eV for holes and 0.1 for electrons, against a measured 1.2 and 2.8 (Supardan and colleagues, 2019)."], "quench_ps": 13.8, "partly_crystallised": false, "strongest_bragg_peak_of_the_cations": 0.231, "barriers_ev": {"electrons": 1.334, "holes": 0.121}, "r2scan_gap_at_one_k_point_ev": 1.717, "largest_force_left_ev_angstrom": 0.053, "structure_from_learned_potential": {"lattice_angstrom": [[9.567, 5.524, 0.0], [-9.567, 5.524, 0.0], [0.0, 0.0, 49.506]], "sites_fractional": [["Ga", 0.9993, 0.502, 0.5687], ["Ga", 0.1673, 0.8338, 0.5559], ["Ga", 0.0011, 0.996, 0.5694], ["Ga", 0.1622, 0.329, 0.5672], ["Ga", 0.3366, 0.6665, 0.5674], ["Ga", 0.3313, 0.1677, 0.5675], ["Ga", 0.4994, 0.4992, 0.56], ["Ga", 0.6694, 0.8384, 0.5686], ["Ga", 0.4948, 0.9963, 0.5687], ["Ga", 0.6665, 0.3309, 0.5685], ["Ga", 0.8303, 0.6609, 0.5688], ["Ga", 0.8332, 0.1682, 0.5696], ["N", 0.1685, 0.6654, 0.5535], ["N", 0.334, 0.0033, 0.5528], ["N", 0.1637, 0.1633, 0.554], ["N", 0.3308, 0.4971, 0.5534], ["N", 0.5011, 0.8336, 0.5543], ["N", 0.5003, 0.3323, 0.5536], ["N", 0.6674, 0.6685, 0.5545], ["N", 0.8375, 0.0016, 0.5552], ["N", 0.6624, 0.1626, 0.5549], ["N", 0.8322, 0.4978, 0.5544], ["N", 0.9956, 0.8281, 0.5534], ["N", 0.9994, 0.3366, 0.5545], ["Ga", 0.1664, 0.6627, 0.5134], ["Ga", 0.3373, 0.0037, 0.5132], ["Ga", 0.1657, 0.1658, 0.5149], ["Ga", 0.3312, 0.4991, 0.5137], ["Ga", 0.5008, 0.834, 0.515], ["Ga", 0.5007, 0.3317, 0.5138], ["Ga", 0.6686, 0.6691, 0.5141], ["Ga", 0.8343, 0.0013, 0.5155], ["Ga", 0.6669, 0.1661, 0.5154], ["Ga", 0.8333, 0.4994, 0.5151], ["Ga", 0.9961, 0.8332, 0.5135], ["Ga", 0.999, 0.3331, 0.5151], ["N", 0.0, 0.5, 0.5014], ["N", 0.1667, 0.8333, 0.5014], ["N", 0.0, 0.0, 0.5014], ["N", 0.1667, 0.3333, 0.5014], ["N", 0.3333, 0.6667, 0.5014], ["N", 0.3333, 0.1667, 0.5014], ["N", 0.5, 0.5, 0.5014], ["N", 0.6667, 0.8333, 0.5014], ["N", 0.5, 0.0, 0.5014], ["N", 0.6667, 0.3333, 0.5014], ["N", 0.8333, 0.6667, 0.5014], ["N", 0.8333, 0.1667, 0.5014], ["Ga", 0.0, 0.5, 0.4618], ["Ga", 0.1667, 0.8333, 0.4618], ["Ga", 0.0, 0.0, 0.4618], ["Ga", 0.1667, 0.3333, 0.4618], ["Ga", 0.3333, 0.6667, 0.4618], ["Ga", 0.3333, 0.1667, 0.4618], ["Ga", 0.5, 0.5, 0.4618], ["Ga", 0.6667, 0.8333, 0.4618], ["Ga", 0.5, 0.0, 0.4618], ["Ga", 0.6667, 0.3333, 0.4618], ["Ga", 0.8333, 0.6667, 0.4618], ["Ga", 0.8333, 0.1667, 0.4618], ["N", 0.1667, 0.6667, 0.4489], ["N", 0.3333, 1.0, 0.4489], ["N", 0.1667, 0.1667, 0.4489], ["N", 0.3333, 0.5, 0.4489], ["N", 0.5, 0.8333, 0.4489], ["N", 0.5, 0.3333, 0.4489], ["N", 0.6667, 0.6667, 0.4489], ["N", 0.8333, 1.0, 0.4489], ["N", 0.6667, 0.1667, 0.4489], ["N", 0.8333, 0.5, 0.4489], ["N", 0.0, 0.8333, 0.4489], ["N", 1.0, 0.3333, 0.4489], ["Ga", 0.1667, 0.6667, 0.4094], ["Ga", 0.3333, 1.0, 0.4094], ["Ga", 0.1667, 0.1667, 0.4094], ["Ga", 0.3333, 0.5, 0.4094], ["Ga", 0.5, 0.8333, 0.4094], ["Ga", 0.5, 0.3333, 0.4094], ["Ga", 0.6667, 0.6667, 0.4094], ["Ga", 0.8333, 1.0, 0.4094], ["Ga", 0.6667, 0.1667, 0.4094], ["Ga", 0.8333, 0.5, 0.4094], ["Ga", 0.0, 0.8333, 0.4094], ["Ga", 1.0, 0.3333, 0.4094], ["N", 0.0, 0.5, 0.3964], ["N", 0.1667, 0.8333, 0.3964], ["N", 0.0, 0.0, 0.3964], ["N", 0.1667, 0.3333, 0.3964], ["N", 0.3333, 0.6667, 0.3964], ["N", 0.3333, 0.1667, 0.3964], ["N", 0.5, 0.5, 0.3964], ["N", 0.6667, 0.8333, 0.3964], ["N", 0.5, 0.0, 0.3964], ["N", 0.6667, 0.3333, 0.3964], ["N", 0.8333, 0.6667, 0.3964], ["N", 0.8333, 0.1667, 0.3964], ["Ga", 0.0, 0.5, 0.3569], ["Ga", 0.1667, 0.8333, 0.3569], ["Ga", 0.0, 0.0, 0.3569], ["Ga", 0.1667, 0.3333, 0.3569], ["Ga", 0.3333, 0.6667, 0.3569], ["Ga", 0.3333, 0.1667, 0.3569], ["Ga", 0.5, 0.5, 0.3569], ["Ga", 0.6667, 0.8333, 0.3569], ["Ga", 0.5, 0.0, 0.3569], ["Ga", 0.6667, 0.3333, 0.3569], ["Ga", 0.8333, 0.6667, 0.3569], ["Ga", 0.8333, 0.1667, 0.3569], ["N", 0.1667, 0.6667, 0.344], ["N", 0.3333, 1.0, 0.344], ["N", 0.1667, 0.1667, 0.344], ["N", 0.3333, 0.5, 0.344], ["N", 0.5, 0.8333, 0.344], ["N", 0.5, 0.3333, 0.344], ["N", 0.6667, 0.6667, 0.344], ["N", 0.8333, 1.0, 0.344], ["N", 0.6667, 0.1667, 0.344], ["N", 0.8333, 0.5, 0.344], ["N", 0.0, 0.8333, 0.344], ["N", 1.0, 0.3333, 0.344], ["H", 0.3333, 1.0, 0.3234], ["H", 0.1667, 0.1667, 0.3234], ["H", 0.3333, 0.5, 0.3234], ["H", 0.5, 0.8333, 0.3234], ["H", 0.6667, 0.6667, 0.3234], ["H", 0.6667, 0.1667, 0.3234], ["H", 0.8333, 0.5, 0.3234], ["H", 0.0, 0.8333, 0.3234], ["H", 1.0, 0.3333, 0.3234], ["Ga", 0.9975, 0.4952, 0.001], ["Ga", 0.1731, 0.8365, 0.9966], ["Ga", 0.0052, 0.0015, 0.9992], ["Ga", 0.1698, 0.3361, 1.0], ["Ga", 0.3354, 0.6682, 0.0075], ["Ga", 0.3381, 0.1675, 0.0007], ["Ga", 0.5027, 0.5011, 0.9976], ["Ga", 0.6717, 0.8312, 0.9967], ["Ga", 0.5076, 0.0025, 0.9967], ["Ga", 0.6664, 0.3366, 0.0021], ["Ga", 0.8346, 0.6623, 0.998], ["Ga", 0.8362, 0.164, 0.0093], ["N", 0.1661, 0.6661, 0.0126], ["N", 0.3401, 0.9985, 0.012], ["N", 0.169, 0.1682, 0.013], ["N", 0.3374, 0.5018, 0.0134], ["N", 0.5063, 0.8353, 0.0116], ["N", 0.4998, 0.3365, 0.0137], ["N", 0.6697, 0.6669, 0.0118], ["N", 0.8351, 0.9958, 0.0132], ["N", 0.6688, 0.1664, 0.0135], ["N", 0.8354, 0.5011, 0.0141], ["N", 0.004, 0.8324, 0.0112], ["N", 0.0032, 0.3323, 0.0146], ["Ga", 0.165, 0.6676, 0.0529], ["Ga", 0.3338, 0.9992, 0.0515], ["Ga", 0.1669, 0.1664, 0.0522], ["Ga", 0.3347, 0.4985, 0.0531], ["Ga", 0.5036, 0.8364, 0.0524], ["Ga", 0.4992, 0.3341, 0.0526], ["Ga", 0.6671, 0.6661, 0.0513], ["Ga", 0.8337, 0.9963, 0.0532], ["Ga", 0.6643, 0.1665, 0.0534], ["Ga", 0.8333, 0.5011, 0.0528], ["Ga", 0.0005, 0.8325, 0.0512], ["Ga", 0.0027, 0.3354, 0.0539], ["N", 0.0, 0.5, 0.0654], ["N", 0.1667, 0.8333, 0.0654], ["N", 0.0, 0.0, 0.0654], ["N", 0.1667, 0.3333, 0.0654], ["N", 0.3333, 0.6667, 0.0654], ["N", 0.3333, 0.1667, 0.0654], ["N", 0.5, 0.5, 0.0654], ["N", 0.6667, 0.8333, 0.0654], ["N", 0.5, 0.0, 0.0654], ["N", 0.6667, 0.3333, 0.0654], ["N", 0.8333, 0.6667, 0.0654], ["N", 0.8333, 0.1667, 0.0654], ["Ga", 0.0, 0.5, 0.1049], ["Ga", 0.1667, 0.8333, 0.1049], ["Ga", 0.0, 0.0, 0.1049], ["Ga", 0.1667, 0.3333, 0.1049], ["Ga", 0.3333, 0.6667, 0.1049], ["Ga", 0.3333, 0.1667, 0.1049], ["Ga", 0.5, 0.5, 0.1049], ["Ga", 0.6667, 0.8333, 0.1049], ["Ga", 0.5, 0.0, 0.1049], ["Ga", 0.6667, 0.3333, 0.1049], ["Ga", 0.8333, 0.6667, 0.1049], ["Ga", 0.8333, 0.1667, 0.1049], ["N", 0.1667, 0.6667, 0.1179], ["N", 0.3333, 1.0, 0.1179], ["N", 0.1667, 0.1667, 0.1179], ["N", 0.3333, 0.5, 0.1179], ["N", 0.5, 0.8333, 0.1179], ["N", 0.5, 0.3333, 0.1179], ["N", 0.6667, 0.6667, 0.1179], ["N", 0.8333, 1.0, 0.1179], ["N", 0.6667, 0.1667, 0.1179], ["N", 0.8333, 0.5, 0.1179], ["N", 0.0, 0.8333, 0.1179], ["N", 1.0, 0.3333, 0.1179], ["Ga", 0.1667, 0.6667, 0.1574], ["Ga", 0.3333, 1.0, 0.1574], ["Ga", 0.1667, 0.1667, 0.1574], ["Ga", 0.3333, 0.5, 0.1574], ["Ga", 0.5, 0.8333, 0.1574], ["Ga", 0.5, 0.3333, 0.1574], ["Ga", 0.6667, 0.6667, 0.1574], ["Ga", 0.8333, 1.0, 0.1574], ["Ga", 0.6667, 0.1667, 0.1574], ["Ga", 0.8333, 0.5, 0.1574], ["Ga", 0.0, 0.8333, 0.1574], ["Ga", 1.0, 0.3333, 0.1574], ["N", 0.0, 0.5, 0.1703], ["N", 0.1667, 0.8333, 0.1703], ["N", 0.0, 0.0, 0.1703], ["N", 0.1667, 0.3333, 0.1703], ["N", 0.3333, 0.6667, 0.1703], ["N", 0.3333, 0.1667, 0.1703], ["N", 0.5, 0.5, 0.1703], ["N", 0.6667, 0.8333, 0.1703], ["N", 0.5, 0.0, 0.1703], ["N", 0.6667, 0.3333, 0.1703], ["N", 0.8333, 0.6667, 0.1703], ["N", 0.8333, 0.1667, 0.1703], ["Ga", 0.0, 0.5, 0.2098], ["Ga", 0.1667, 0.8333, 0.2098], ["Ga", 0.0, 0.0, 0.2098], ["Ga", 0.1667, 0.3333, 0.2098], ["Ga", 0.3333, 0.6667, 0.2098], ["Ga", 0.3333, 0.1667, 0.2098], ["Ga", 0.5, 0.5, 0.2098], ["Ga", 0.6667, 0.8333, 0.2098], ["Ga", 0.5, 0.0, 0.2098], ["Ga", 0.6667, 0.3333, 0.2098], ["Ga", 0.8333, 0.6667, 0.2098], ["Ga", 0.8333, 0.1667, 0.2098], ["N", 0.1667, 0.6667, 0.2228], ["N", 0.3333, 1.0, 0.2228], ["N", 0.1667, 0.1667, 0.2228], ["N", 0.3333, 0.5, 0.2228], ["N", 0.5, 0.8333, 0.2228], ["N", 0.5, 0.3333, 0.2228], ["N", 0.6667, 0.6667, 0.2228], ["N", 0.8333, 1.0, 0.2228], ["N", 0.6667, 0.1667, 0.2228], ["N", 0.8333, 0.5, 0.2228], ["N", 0.0, 0.8333, 0.2228], ["N", 1.0, 0.3333, 0.2228], ["H", 0.3333, 1.0, 0.2434], ["H", 0.1667, 0.1667, 0.2434], ["H", 0.3333, 0.5, 0.2434], ["H", 0.5, 0.8333, 0.2434], ["H", 0.6667, 0.6667, 0.2434], ["H", 0.6667, 0.1667, 0.2434], ["H", 0.8333, 0.5, 0.2434], ["H", 0.0, 0.8333, 0.2434], ["H", 1.0, 0.3333, 0.2434], ["Sm", 0.8044, 0.8029, 0.6343], ["O", 0.7602, 0.3397, 0.8563], ["O", 0.0175, 0.5398, 0.6057], ["O", 0.0224, 0.9695, 0.6055], ["Sm", 0.0334, 0.6343, 0.9357], ["O", 0.4733, 0.9656, 0.9032], ["Sm", 0.3817, 0.5705, 0.6787], ["Sm", 0.345, 0.246, 0.6928], ["O", 0.4956, 0.5078, 0.9609], ["O", 0.8357, 0.183, 0.6055], ["O", 0.822, 0.7109, 0.8506], ["O", 0.5649, 0.1497, 0.7889], ["Sm", 0.0024, 0.3776, 0.7011], ["O", 0.5211, 0.4329, 0.8227], ["Ba", 0.0343, 0.3534, 0.8837], ["O", 0.4907, 0.2178, 0.7168], ["Ba", 0.3232, 0.5319, 0.7514], ["O", 0.6521, 0.3257, 0.6628], ["O", 0.0057, 0.0132, 0.9621], ["O", 0.9923, 0.3561, 0.7798], ["Ba", 0.3228, 0.7447, 0.8747], ["O", 0.3329, 0.1586, 0.9642], ["O", 0.9494, 0.0294, 0.6541], ["Sm", 0.625, 0.4487, 0.9344], ["O", 0.9782, 0.4626, 0.9652], ["O", 0.8278, 0.4401, 0.9167], ["Sm", 0.6029, 0.294, 0.8229], ["O", 0.0783, 0.2578, 0.723], ["O", 0.1791, 0.0671, 0.7139], ["Sm", 0.6183, 0.1832, 0.8861], ["O", 0.2448, 0.3664, 0.6599], ["Sm", 0.3356, 0.539, 0.9347], ["O", 0.5919, 0.7173, 0.6578], ["Sm", 0.4958, 0.8259, 0.6305], ["O", 0.6583, 0.3268, 0.9659], ["O", 0.2972, 0.6977, 0.655], ["Sm", 0.8533, 0.5565, 0.8748], ["O", 0.8892, 0.6772, 0.6573], ["Ba", 0.0365, 0.5666, 0.8078], ["O", 0.4595, 0.1632, 0.8571], ["Sm", 0.6713, 0.9029, 0.7363], ["O", 0.511, 0.2371, 0.9159], ["Sm", 0.0255, 0.1983, 0.7638], ["Sm", 0.501, 0.1633, 0.6311], ["Ba", 0.2925, 0.4165, 0.82], ["O", 0.7729, 0.446, 0.7924], ["O", 0.1789, 0.359, 0.9639], ["Sm", 0.1864, 0.1891, 0.9418], ["O", 0.9632, 0.742, 0.9073], ["O", 0.7881, 0.8808, 0.9016], ["Ba", 0.0228, 0.949, 0.8711], ["O", 0.5146, 0.7256, 0.8451], ["O", 0.8382, 0.1463, 0.6926], ["Sm", 0.827, 0.1445, 0.6469], ["O", 0.7921, 0.0738, 0.7637], ["O", 0.2181, 0.0714, 0.9086], ["O", 0.1886, 0.8264, 0.9599], ["O", 0.3079, 0.1103, 0.6569], ["Sm", 0.9785, 0.0453, 0.6989], ["Ba", 0.1221, 0.8072, 0.6224], ["Sm", 0.1594, 0.4857, 0.6289], ["O", 0.333, 0.6535, 0.6038], ["Sm", 0.627, 0.9223, 0.9247], ["O", 0.0534, 0.5742, 0.8604], ["O", 0.1779, 0.238, 0.8596], ["O", 0.6982, 0.8483, 0.9604], ["O", 0.2318, 0.2607, 0.7787], ["Ba", 0.3533, 0.133, 0.7587], ["O", 0.4911, 0.7067, 0.9086], ["Ba", 0.722, 0.5865, 0.7], ["Ba", 0.7039, 0.6395, 0.8006], ["O", 0.6582, 0.3353, 0.6051], ["O", 0.8196, 0.8568, 0.7168], ["Sm", 0.3679, 0.0247, 0.9348], ["O", 0.3357, 0.1693, 0.6039], ["Sm", 0.641, 0.1735, 0.6968], ["O", 0.7776, 0.1494, 0.9122], ["O", 0.8335, 0.6611, 0.6055], ["Ba", 0.2891, 0.8422, 0.6965], ["Sm", 0.8219, 0.4746, 0.634], ["O", 0.2835, 0.6464, 0.7961], ["O", 0.178, 0.5807, 0.9166], ["Sm", 0.172, 0.1661, 0.6299], ["Sm", 0.6352, 0.6956, 0.8753], ["O", 0.4539, 0.4759, 0.7075], ["O", 0.6121, 0.5005, 0.8916], ["O", 0.1636, 0.3249, 0.604], ["Sm", 0.8716, 0.8319, 0.9374], ["O", 0.221, 0.5773, 0.7084], ["O", 0.8158, 0.3507, 0.7235], ["O", 0.449, 0.9708, 0.6048], ["O", 0.2815, 0.3613, 0.9117], ["Sm", 0.8019, 0.2855, 0.9456], ["Sm", 0.7708, 0.2783, 0.7664], ["O", 0.5407, 0.0133, 0.9602], ["O", 0.5927, 0.0416, 0.6547], ["O", 0.8323, 0.6466, 0.9608], ["O", 0.521, 0.9545, 0.7181], ["Sm", 0.3631, 0.2644, 0.8818], ["Ba", 0.5086, 0.857, 0.8023], ["O", 0.96, 0.3848, 0.6558], ["O", 0.5746, 0.7367, 0.7659], ["O", 0.673, 0.842, 0.6055]]}, "structure_after_r2scan": {"lattice_angstrom": [[9.567, 5.524, 0.0], [-9.567, 5.524, 0.0], [0.0, 0.0, 49.506]], "sites_fractional": [["Ga", 0.9992, 0.5022, 0.5684], ["Ga", 0.1667, 0.8338, 0.5566], ["Ga", 0.0008, 0.9967, 0.5692], ["Ga", 0.1612, 0.3279, 0.5669], ["Ga", 0.3373, 0.6659, 0.567], ["Ga", 0.33, 0.1675, 0.5663], ["Ga", 0.4992, 0.4996, 0.5605], ["Ga", 0.6709, 0.8402, 0.5689], ["Ga", 0.4923, 0.9943, 0.5677], ["Ga", 0.6652, 0.3316, 0.5679], ["Ga", 0.8311, 0.6611, 0.5689], ["Ga", 0.8322, 0.1713, 0.5687], ["N", 0.1693, 0.6661, 0.5534], ["N", 0.3327, 0.0028, 0.5522], ["N", 0.1626, 0.1631, 0.5535], ["N", 0.3303, 0.4959, 0.5532], ["N", 0.5022, 0.8333, 0.554], ["N", 0.4993, 0.3329, 0.5532], ["N", 0.6677, 0.6692, 0.5548], ["N", 0.8377, 0.0041, 0.5551], ["N", 0.6595, 0.1625, 0.5544], ["N", 0.8322, 0.4979, 0.5542], ["N", 0.9951, 0.8281, 0.5534], ["N", 0.0002, 0.338, 0.554], ["Ga", 0.1665, 0.6632, 0.5136], ["Ga", 0.3366, 0.0032, 0.5131], ["Ga", 0.1654, 0.1659, 0.5147], ["Ga", 0.3313, 0.4988, 0.5138], ["Ga", 0.5012, 0.834, 0.5149], ["Ga", 0.5006, 0.3321, 0.5138], ["Ga", 0.6686, 0.6692, 0.5145], ["Ga", 0.8343, 0.0016, 0.5156], ["Ga", 0.6662, 0.1661, 0.5153], ["Ga", 0.8333, 0.4995, 0.5151], ["Ga", 0.9962, 0.8332, 0.5138], ["Ga", 0.9993, 0.3335, 0.515], ["N", 0.0, 0.5, 0.5014], ["N", 0.1667, 0.8333, 0.5014], ["N", 0.0, 0.0, 0.5014], ["N", 0.1667, 0.3333, 0.5014], ["N", 0.3333, 0.6667, 0.5014], ["N", 0.3333, 0.1667, 0.5014], ["N", 0.5, 0.5, 0.5014], ["N", 0.6667, 0.8333, 0.5014], ["N", 0.5, 0.0, 0.5014], ["N", 0.6667, 0.3333, 0.5014], ["N", 0.8333, 0.6667, 0.5014], ["N", 0.8333, 0.1667, 0.5014], ["Ga", 0.0, 0.5, 0.4618], ["Ga", 0.1667, 0.8333, 0.4618], ["Ga", 0.0, 0.0, 0.4618], ["Ga", 0.1667, 0.3333, 0.4618], ["Ga", 0.3333, 0.6667, 0.4618], ["Ga", 0.3333, 0.1667, 0.4618], ["Ga", 0.5, 0.5, 0.4618], ["Ga", 0.6667, 0.8333, 0.4618], ["Ga", 0.5, 0.0, 0.4618], ["Ga", 0.6667, 0.3333, 0.4618], ["Ga", 0.8333, 0.6667, 0.4618], ["Ga", 0.8333, 0.1667, 0.4618], ["N", 0.1667, 0.6667, 0.4489], ["N", 0.3333, 1.0, 0.4489], ["N", 0.1667, 0.1667, 0.4489], ["N", 0.3333, 0.5, 0.4489], ["N", 0.5, 0.8333, 0.4489], ["N", 0.5, 0.3333, 0.4489], ["N", 0.6667, 0.6667, 0.4489], ["N", 0.8333, 1.0, 0.4489], ["N", 0.6667, 0.1667, 0.4489], ["N", 0.8333, 0.5, 0.4489], ["N", 0.0, 0.8333, 0.4489], ["N", 1.0, 0.3333, 0.4489], ["Ga", 0.1667, 0.6667, 0.4094], ["Ga", 0.3333, 1.0, 0.4094], ["Ga", 0.1667, 0.1667, 0.4094], ["Ga", 0.3333, 0.5, 0.4094], ["Ga", 0.5, 0.8333, 0.4094], ["Ga", 0.5, 0.3333, 0.4094], ["Ga", 0.6667, 0.6667, 0.4094], ["Ga", 0.8333, 1.0, 0.4094], ["Ga", 0.6667, 0.1667, 0.4094], ["Ga", 0.8333, 0.5, 0.4094], ["Ga", 0.0, 0.8333, 0.4094], ["Ga", 1.0, 0.3333, 0.4094], ["N", 0.0, 0.5, 0.3964], ["N", 0.1667, 0.8333, 0.3964], ["N", 0.0, 0.0, 0.3964], ["N", 0.1667, 0.3333, 0.3964], ["N", 0.3333, 0.6667, 0.3964], ["N", 0.3333, 0.1667, 0.3964], ["N", 0.5, 0.5, 0.3964], ["N", 0.6667, 0.8333, 0.3964], ["N", 0.5, 0.0, 0.3964], ["N", 0.6667, 0.3333, 0.3964], ["N", 0.8333, 0.6667, 0.3964], ["N", 0.8333, 0.1667, 0.3964], ["Ga", 0.0, 0.5, 0.3569], ["Ga", 0.1667, 0.8333, 0.3569], ["Ga", 0.0, 0.0, 0.3569], ["Ga", 0.1667, 0.3333, 0.3569], ["Ga", 0.3333, 0.6667, 0.3569], ["Ga", 0.3333, 0.1667, 0.3569], ["Ga", 0.5, 0.5, 0.3569], ["Ga", 0.6667, 0.8333, 0.3569], ["Ga", 0.5, 0.0, 0.3569], ["Ga", 0.6667, 0.3333, 0.3569], ["Ga", 0.8333, 0.6667, 0.3569], ["Ga", 0.8333, 0.1667, 0.3569], ["N", 0.1667, 0.6667, 0.344], ["N", 0.3333, 1.0, 0.344], ["N", 0.1667, 0.1667, 0.344], ["N", 0.3333, 0.5, 0.344], ["N", 0.5, 0.8333, 0.344], ["N", 0.5, 0.3333, 0.344], ["N", 0.6667, 0.6667, 0.344], ["N", 0.8333, 1.0, 0.344], ["N", 0.6667, 0.1667, 0.344], ["N", 0.8333, 0.5, 0.344], ["N", 0.0, 0.8333, 0.344], ["N", 1.0, 0.3333, 0.344], ["H", 0.3333, 1.0, 0.3234], ["H", 0.1667, 0.1667, 0.3234], ["H", 0.3333, 0.5, 0.3234], ["H", 0.5, 0.8333, 0.3234], ["H", 0.6667, 0.6667, 0.3234], ["H", 0.6667, 0.1667, 0.3234], ["H", 0.8333, 0.5, 0.3234], ["H", 0.0, 0.8333, 0.3234], ["H", 1.0, 0.3333, 0.3234], ["Ga", 0.9935, 0.4923, 0.0007], ["Ga", 0.1687, 0.8342, 0.9975], ["Ga", 0.0034, 0.0066, 0.9993], ["Ga", 0.1677, 0.3373, 1.0], ["Ga", 0.3334, 0.668, 0.0073], ["Ga", 0.3357, 0.1661, 0.0014], ["Ga", 0.4986, 0.5008, 0.9978], ["Ga", 0.6709, 0.8316, 0.9959], ["Ga", 0.5054, 0.0036, 0.9963], ["Ga", 0.6634, 0.3392, 0.0016], ["Ga", 0.833, 0.6654, 0.9972], ["Ga", 0.8355, 0.1642, 0.0092], ["N", 0.1627, 0.6637, 0.0127], ["N", 0.3378, 0.9965, 0.0124], ["N", 0.1689, 0.1709, 0.0135], ["N", 0.3354, 0.5023, 0.0139], ["N", 0.5045, 0.8361, 0.0112], ["N", 0.4974, 0.3368, 0.0139], ["N", 0.6675, 0.6668, 0.0115], ["N", 0.8314, 0.9952, 0.0137], ["N", 0.6682, 0.1688, 0.0128], ["N", 0.8335, 0.5031, 0.0136], ["N", 0.0019, 0.8356, 0.0112], ["N", 0.0017, 0.3324, 0.0149], ["Ga", 0.1644, 0.667, 0.0527], ["Ga", 0.3336, 0.9989, 0.0516], ["Ga", 0.1668, 0.167, 0.0523], ["Ga", 0.3344, 0.4984, 0.0531], ["Ga", 0.5036, 0.8364, 0.0519], ["Ga", 0.499, 0.3343, 0.0526], ["Ga", 0.667, 0.6662, 0.0509], ["Ga", 0.8331, 0.9961, 0.0531], ["Ga", 0.6641, 0.1669, 0.0529], ["Ga", 0.833, 0.5015, 0.0523], ["Ga", 0.9998, 0.8329, 0.051], ["Ga", 0.0026, 0.3354, 0.0539], ["N", 0.0, 0.5, 0.0654], ["N", 0.1667, 0.8333, 0.0654], ["N", 0.0, 0.0, 0.0654], ["N", 0.1667, 0.3333, 0.0654], ["N", 0.3333, 0.6667, 0.0654], ["N", 0.3333, 0.1667, 0.0654], ["N", 0.5, 0.5, 0.0654], ["N", 0.6667, 0.8333, 0.0654], ["N", 0.5, 0.0, 0.0654], ["N", 0.6667, 0.3333, 0.0654], ["N", 0.8333, 0.6667, 0.0654], ["N", 0.8333, 0.1667, 0.0654], ["Ga", 0.0, 0.5, 0.1049], ["Ga", 0.1667, 0.8333, 0.1049], ["Ga", 0.0, 0.0, 0.1049], ["Ga", 0.1667, 0.3333, 0.1049], ["Ga", 0.3333, 0.6667, 0.1049], ["Ga", 0.3333, 0.1667, 0.1049], ["Ga", 0.5, 0.5, 0.1049], ["Ga", 0.6667, 0.8333, 0.1049], ["Ga", 0.5, 0.0, 0.1049], ["Ga", 0.6667, 0.3333, 0.1049], ["Ga", 0.8333, 0.6667, 0.1049], ["Ga", 0.8333, 0.1667, 0.1049], ["N", 0.1667, 0.6667, 0.1179], ["N", 0.3333, 1.0, 0.1179], ["N", 0.1667, 0.1667, 0.1179], ["N", 0.3333, 0.5, 0.1179], ["N", 0.5, 0.8333, 0.1179], ["N", 0.5, 0.3333, 0.1179], ["N", 0.6667, 0.6667, 0.1179], ["N", 0.8333, 1.0, 0.1179], ["N", 0.6667, 0.1667, 0.1179], ["N", 0.8333, 0.5, 0.1179], ["N", 0.0, 0.8333, 0.1179], ["N", 1.0, 0.3333, 0.1179], ["Ga", 0.1667, 0.6667, 0.1574], ["Ga", 0.3333, 1.0, 0.1574], ["Ga", 0.1667, 0.1667, 0.1574], ["Ga", 0.3333, 0.5, 0.1574], ["Ga", 0.5, 0.8333, 0.1574], ["Ga", 0.5, 0.3333, 0.1574], ["Ga", 0.6667, 0.6667, 0.1574], ["Ga", 0.8333, 1.0, 0.1574], ["Ga", 0.6667, 0.1667, 0.1574], ["Ga", 0.8333, 0.5, 0.1574], ["Ga", 0.0, 0.8333, 0.1574], ["Ga", 1.0, 0.3333, 0.1574], ["N", 0.0, 0.5, 0.1703], ["N", 0.1667, 0.8333, 0.1703], ["N", 0.0, 0.0, 0.1703], ["N", 0.1667, 0.3333, 0.1703], ["N", 0.3333, 0.6667, 0.1703], ["N", 0.3333, 0.1667, 0.1703], ["N", 0.5, 0.5, 0.1703], ["N", 0.6667, 0.8333, 0.1703], ["N", 0.5, 0.0, 0.1703], ["N", 0.6667, 0.3333, 0.1703], ["N", 0.8333, 0.6667, 0.1703], ["N", 0.8333, 0.1667, 0.1703], ["Ga", 0.0, 0.5, 0.2098], ["Ga", 0.1667, 0.8333, 0.2098], ["Ga", 0.0, 0.0, 0.2098], ["Ga", 0.1667, 0.3333, 0.2098], ["Ga", 0.3333, 0.6667, 0.2098], ["Ga", 0.3333, 0.1667, 0.2098], ["Ga", 0.5, 0.5, 0.2098], ["Ga", 0.6667, 0.8333, 0.2098], ["Ga", 0.5, 0.0, 0.2098], ["Ga", 0.6667, 0.3333, 0.2098], ["Ga", 0.8333, 0.6667, 0.2098], ["Ga", 0.8333, 0.1667, 0.2098], ["N", 0.1667, 0.6667, 0.2228], ["N", 0.3333, 1.0, 0.2228], ["N", 0.1667, 0.1667, 0.2228], ["N", 0.3333, 0.5, 0.2228], ["N", 0.5, 0.8333, 0.2228], ["N", 0.5, 0.3333, 0.2228], ["N", 0.6667, 0.6667, 0.2228], ["N", 0.8333, 1.0, 0.2228], ["N", 0.6667, 0.1667, 0.2228], ["N", 0.8333, 0.5, 0.2228], ["N", 0.0, 0.8333, 0.2228], ["N", 1.0, 0.3333, 0.2228], ["H", 0.3333, 1.0, 0.2434], ["H", 0.1667, 0.1667, 0.2434], ["H", 0.3333, 0.5, 0.2434], ["H", 0.5, 0.8333, 0.2434], ["H", 0.6667, 0.6667, 0.2434], ["H", 0.6667, 0.1667, 0.2434], ["H", 0.8333, 0.5, 0.2434], ["H", 0.0, 0.8333, 0.2434], ["H", 1.0, 0.3333, 0.2434], ["Sm", 0.8058, 0.7971, 0.6364], ["O", 0.7315, 0.3252, 0.8528], ["O", 0.0198, 0.5458, 0.605], ["O", 0.0188, 0.9688, 0.605], ["Sm", 0.0123, 0.6208, 0.9354], ["O", 0.4551, 0.9603, 0.9021], ["Sm", 0.3847, 0.5709, 0.6811], ["Sm", 0.3882, 0.2482, 0.6925], ["O", 0.4801, 0.5038, 0.9613], ["O", 0.8295, 0.206, 0.6037], ["O", 0.8173, 0.7114, 0.8454], ["O", 0.5055, 0.1273, 0.7882], ["Sm", 0.9971, 0.3762, 0.7015], ["O", 0.4723, 0.4208, 0.833], ["Ba", 0.0118, 0.3384, 0.8836], ["O", 0.5135, 0.216, 0.7254], ["Ba", 0.2947, 0.5188, 0.753], ["O", 0.6064, 0.313, 0.6663], ["O", 0.9995, 0.0402, 0.9637], ["O", 0.9322, 0.3532, 0.7766], ["Ba", 0.3048, 0.7412, 0.8718], ["O", 0.3278, 0.1488, 0.9655], ["O", 0.9573, 0.0205, 0.6553], ["Sm", 0.6141, 0.4543, 0.933], ["O", 0.9605, 0.4464, 0.9655], ["O", 0.7968, 0.4136, 0.9153], ["Sm", 0.5637, 0.2815, 0.8223], ["O", 0.0592, 0.2472, 0.7277], ["O", 0.2022, 0.071, 0.7139], ["Sm", 0.5981, 0.1885, 0.8871], ["O", 0.2434, 0.3654, 0.6605], ["Sm", 0.3231, 0.5479, 0.9338], ["O", 0.5916, 0.7193, 0.6583], ["Sm", 0.495, 0.8245, 0.6313], ["O", 0.6435, 0.3291, 0.9655], ["O", 0.2854, 0.6997, 0.6545], ["Sm", 0.8437, 0.5525, 0.8712], ["O", 0.8895, 0.6672, 0.6595], ["Ba", 0.9932, 0.5627, 0.8039], ["O", 0.4227, 0.1469, 0.8571], ["Sm", 0.6526, 0.882, 0.7335], ["O", 0.4587, 0.2345, 0.9146], ["Sm", 0.9737, 0.1909, 0.7682], ["Sm", 0.4971, 0.1579, 0.6295], ["Ba", 0.2545, 0.4388, 0.8224], ["O", 0.7065, 0.4379, 0.788], ["O", 0.1732, 0.3692, 0.9643], ["Sm", 0.1967, 0.2027, 0.9413], ["O", 0.9444, 0.7205, 0.9039], ["O", 0.7856, 0.8816, 0.8986], ["Ba", 0.0252, 0.9583, 0.8683], ["O", 0.4985, 0.7249, 0.8396], ["O", 0.8371, 0.139, 0.692], ["Sm", 0.8373, 0.1376, 0.6443], ["O", 0.7342, 0.0654, 0.7603], ["O", 0.1348, 0.0105, 0.9159], ["O", 0.1757, 0.8126, 0.961], ["O", 0.3007, 0.0824, 0.6563], ["Sm", 0.992, 0.0461, 0.7015], ["Ba", 0.1367, 0.8166, 0.6242], ["Sm", 0.1602, 0.4861, 0.6294], ["O", 0.3403, 0.6464, 0.6029], ["Sm", 0.62, 0.9165, 0.9227], ["O", 0.0422, 0.5554, 0.855], ["O", 0.1481, 0.2342, 0.8585], ["O", 0.6948, 0.847, 0.9597], ["O", 0.197, 0.2777, 0.7829], ["Ba", 0.3121, 0.1431, 0.761], ["O", 0.4798, 0.7031, 0.9042], ["Ba", 0.7338, 0.5648, 0.7043], ["Ba", 0.6515, 0.6307, 0.8015], ["O", 0.6493, 0.3436, 0.6041], ["O", 0.8343, 0.8559, 0.7214], ["Sm", 0.3368, 0.0044, 0.9341], ["O", 0.331, 0.1648, 0.6025], ["Sm", 0.639, 0.1549, 0.695], ["O", 0.7629, 0.1433, 0.9097], ["O", 0.8345, 0.659, 0.6055], ["Ba", 0.2605, 0.8269, 0.698], ["Sm", 0.8216, 0.4725, 0.6337], ["O", 0.2431, 0.6473, 0.7923], ["O", 0.1634, 0.5825, 0.9131], ["Sm", 0.1727, 0.1621, 0.6314], ["Sm", 0.6282, 0.6988, 0.8712], ["O", 0.4622, 0.4697, 0.7088], ["O", 0.6059, 0.4985, 0.8879], ["O", 0.1548, 0.3166, 0.6035], ["Sm", 0.8984, 0.8565, 0.9343], ["O", 0.216, 0.5744, 0.7088], ["O", 0.8103, 0.3711, 0.7184], ["O", 0.4348, 0.9588, 0.603], ["O", 0.2681, 0.3709, 0.9089], ["Sm", 0.7775, 0.2598, 0.9474], ["Sm", 0.7005, 0.2677, 0.7605], ["O", 0.5394, 0.0199, 0.9597], ["O", 0.6073, 0.0501, 0.6515], ["O", 0.834, 0.656, 0.9601], ["O", 0.5047, 0.9258, 0.7098], ["Sm", 0.3717, 0.3058, 0.8744], ["Ba", 0.4747, 0.8645, 0.798], ["O", 0.9491, 0.3763, 0.6551], ["O", 0.5441, 0.7253, 0.7654], ["O", 0.6825, 0.8535, 0.6056]]}, "definitions": "The barrier for holes is the channel's valence edge less the insulator's, and that for electrons is the insulator's conduction edge less the channel's. By our own rule, the glass's valence edge passes over one filled level for every 20 anions, which in oxides usually puts it 0.2 to 0.7 eV under the highest, and with nitrogen can put it further. Its conduction edge passes over up to as many empty levels that are spread over fewer than ten atoms.", "run_times": ["r²SCAN and HSE06 on the channel's crystal in our DFT code (4 atoms): 11 s on 16 vCPUs (Intel Xeon).", "melt, quench and vibrations of the glass with PET-MAD, 6 runs (94 atoms): 1,193 to 1,741 s each on 4 vCPUs (AMD EPYC, Intel Xeon).", "r²SCAN relaxation of the glass in our DFT code, 6 runs (94 atoms): 226 to 768 s each on 16 vCPUs (AMD EPYC, Intel Xeon).", "levels of the glass in our DFT code, once with HSE06 and twice with dielectric-dependent PBE0, 6 runs (94 atoms): 288 to 806 s each on 16 vCPUs (AMD EPYC, Intel Xeon).", "melt and quench of the insulator on the channel with PET-MAD, 10 runs (271 atoms): 1,012 to 1,721 s each on 16 vCPUs (AMD EPYC).", "r²SCAN relaxation of the stack in our DFT code, 10 runs (361 atoms): 541 to 1,032 s each on 16 vCPUs (AMD EPYC)."]}